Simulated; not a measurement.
{"formula": "ScO2", "space_group": "C2/m", "property": "infrared spectrum", "method": {"name": "r²SCAN, from the harmonic vibrations at Γ and the Born charges", "program": "dft", "known_error": "In our tests of r²SCAN on 200 measured infrared and Raman lines of 41 crystals, half of the frequencies were within 1.6% and nine in ten within 7%, soft ones worst, but no intensity was compared with a measurement."}, "notes": ["By symmetry, the optical modes are 6Ag + 3Bg, seen in Raman spectra alone; and 2Au + 4Bu, seen in infrared spectra alone.", "Only a few kinds of bond are examined in naming a mode's motion, so it may also stretch others.", "The lines are at their harmonic, transverse frequencies. Stability away from Γ wasn't calculated. Intensities are areas, averaged over directions and for a mole of the formula as it's written. A relative one has the largest as 100, and is null where symmetry forbids the line. Brackets give the direction of the field that is absorbed. Only the main shares of the kinetic energy are given.", "The remaining notes are on the crystal's structure and ground state.", "The gap in r²SCAN is typically 20 to 30% too narrow, by our tests."], "caution": "Some of these results are doubtful; see the notes after them.", "structure": {"cell": {"a": 6.569, "b": 3.368, "c": 5.746, "beta": 95.8}, "sites": [["Sc", "4i", 0.1784, 0, 0.2254], ["O", "4i", 0.1426, 0, 0.8536], ["O", "4i", 0.4012, 0, 0.5452]], "relaxed_in": "r²SCAN", "starting_structure": "a calculated one from the Open Quantum Materials Database"}, "values": {"infrared_active_lines": 6, "strongest_line_cm-1": 362, "its_intensity_km_per_mol": 635, "total_intensity_km_per_mol": 2254, "highest_polar_longitudinal_frequency_cm-1": 672, "lines": [{"frequency_cm-1": 198, "symmetry": "Bg", "relative_intensity": null, "raman_active": true, "kinetic_energy": "Sc 86%"}, {"frequency_cm-1": 223, "symmetry": "Ag", "relative_intensity": null, "raman_active": true, "kinetic_energy": "Sc 95%"}, {"frequency_cm-1": 326, "symmetry": "Au (∥ b)", "relative_intensity": 38, "raman_active": false, "kinetic_energy": "O 78%, Sc 22%", "motion": "shifts O₂ groups"}, {"frequency_cm-1": 332, "symmetry": "Bu (⊥ b)", "relative_intensity": 35, "raman_active": false, "kinetic_energy": "O 76%, Sc 24%", "motion": "shifts O₂ groups"}, {"frequency_cm-1": 362, "symmetry": "Bu (⊥ b)", "relative_intensity": 100, "raman_active": false, "kinetic_energy": "O 62%, Sc 38%", "motion": "stretches Sc–O"}, {"frequency_cm-1": 389, "symmetry": "Ag", "relative_intensity": null, "raman_active": true, "kinetic_energy": "Sc 86%"}, {"frequency_cm-1": 408, "symmetry": "Au (∥ b)", "relative_intensity": 73, "raman_active": false, "kinetic_energy": "O 81%, Sc 19%", "motion": "stretches Sc–O"}, {"frequency_cm-1": 426, "symmetry": "Bg", "relative_intensity": null, "raman_active": true, "kinetic_energy": "O 92%", "motion": "turns O₂ groups"}, {"frequency_cm-1": 428, "symmetry": "Ag", "relative_intensity": null, "raman_active": true, "kinetic_energy": "O 98%", "motion": "turns O₂ groups"}, {"frequency_cm-1": 437, "symmetry": "Bg", "relative_intensity": null, "raman_active": true, "kinetic_energy": "O 94%", "motion": "stretches Sc–O"}, {"frequency_cm-1": 445, "symmetry": "Bu (⊥ b)", "relative_intensity": 92, "raman_active": false, "kinetic_energy": "O 82%, Sc 18%", "motion": "stretches Sc–O"}, {"frequency_cm-1": 506, "symmetry": "Ag", "relative_intensity": null, "raman_active": true, "kinetic_energy": "O 94%", "motion": "stretches Sc–O"}, {"frequency_cm-1": 513, "symmetry": "Bu (⊥ b)", "relative_intensity": 17, "raman_active": false, "kinetic_energy": "O 98%"}, {"frequency_cm-1": 517, "symmetry": "Ag", "relative_intensity": null, "raman_active": true, "kinetic_energy": "O 89%"}, {"frequency_cm-1": 963, "symmetry": "Ag", "relative_intensity": null, "raman_active": true, "kinetic_energy": "O 100%", "motion": "stretches O–O"}]}, "ground_state": {"method": "r²SCAN", "program": "dft", "energy_above_hull_meV_per_atom": 77, "magnetic_order": "none"}, "notes_on_the_results": {"notes": ["The second strongest line, at 445 cm⁻¹, is 92% as strong as the strongest, so a small error could make them change places.", "The Born charges, as means over directions and each element's atoms, are 3.68 for Sc and −1.84 for O. A line's dipole needn't follow from the mean Born charges, since their principal values run from −2.74 to −1.01 for O."]}, "run_times": {"this_property": ["r²SCAN DFPT Γ-point phonons, permittivity and Born charges with their ground state (6 atoms, 160 k-points, further k-points of its own for the field's response): 13 s on 4 vCPUs (Intel Xeon 6975P-C)."]}}